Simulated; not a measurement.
{"formula": "Tl3Bi3ZrTe8", "space_group": "R-3m", "property": "orbital make-up of the electronic states", "method": {"name": "r²SCAN+rVV10, with Löwdin's projections of the states", "program": "our DFT code", "known_error": "In our tests on 61 crystals, our DFT code and VASP agreed within 0.05 eV on a centre and 1 point on a share nine times in ten, but another choice of orbitals often changes a share by 10 to 60% of itself, and typically moves a centre by 0.1 eV, or by 0.3 for an early metal's d and 0.7 for a metal's p."}, "notes": ["Our DFT code projects the states on free atoms' orbitals, made orthogonal by Löwdin's method, and our own script averages over energy, so counts and shares are approximate.", "A shell's centre is the mean energy of the middle 80% of its filled states, over all its element's atoms, and its marks are the means around their 10% and 90% points. Its count includes its share of the bonds, so a formally empty shell has one too.", "Energies are from the valence-band top, and states are counted down to −17 eV. A shell may have gaps between its marks, so its centre is a mean and needn't be a level. Weight in a distant band can pull a mark far out, and the centre too.", "The shares of the highest filled and the lowest empty state are means over any states that are degenerate with them. Those within 0.3 eV can differ, since a flatter band nearby can outweigh that state.", "The rest of the states lies in shells that aren't named, such as most elements' outer s, or in no orbital, as between the atoms. Most metals' empty p shells aren't projected on, so their neighbours' counts and shares take in part of that weight.", "These states are calculated without spin–orbit coupling, which would split Bi 6p, Te 5p and Tl 6p, and could mix or swap the make-up of the band edges.", "The remaining notes are on the crystal's structure and ground state.", "The ground state's two gaps alone don't show whether spin–orbit coupling has inverted the bands.", "Without spin–orbit coupling, the gap in r²SCAN+rVV10 of a compound of Pb, Bi or Po can be far wider than the real one, as it is in PbTe and Bi₂Te₃.", "With spin–orbit coupling a gap in r²SCAN+rVV10 is usually too narrow, unless the bands are inverted, so it needn't be nearer the real one than the gap without."], "values": {"filled_shells": {"Tl 6s": {"electrons_per_atom": 1.9, "centre_eV": -4.96, "lower_mark_eV": -6.4, "upper_mark_eV": -0.9}, "Tl 6p": {"electrons_per_atom": 1.2, "centre_eV": null, "lower_mark_eV": null, "upper_mark_eV": -1.1}, "Bi 6s": {"electrons_per_atom": 2.0, "centre_eV": -10.83, "lower_mark_eV": -12.8, "upper_mark_eV": -4.7}, "Bi 6p": {"electrons_per_atom": 2.5, "centre_eV": null, "lower_mark_eV": null, "upper_mark_eV": -1.8}, "Zr 4d": {"electrons_per_atom": 2.7, "centre_eV": -2.32, "lower_mark_eV": null, "upper_mark_eV": -0.9}, "Te 5s": {"electrons_per_atom": 1.8, "centre_eV": -10.7, "lower_mark_eV": -12.2, "upper_mark_eV": -7.9}, "Te 5p": {"electrons_per_atom": 4.4, "centre_eV": -2.17, "lower_mark_eV": -4.6, "upper_mark_eV": -0.7}}, "shares_within_0.3_eV_of_the_valence_band_top_percent": {"Te 5p": 66, "Tl 6s": 18, "Bi 6p": 5, "Zr 4d": 4, "Tl 6p": 2, "Bi 6s": 1, "Te 5s": 1, "the rest": 2}, "shares_within_0.3_eV_of_the_conduction_band_bottom_percent": {"Zr 4d": 56, "Bi 6p": 25, "Tl 6p": 9, "Te 5s": 3, "Te 5p": 3, "the rest": 3}, "shares_of_the_highest_filled_state_percent": {"Te 5p": 66, "Tl 6s": 21, "Zr 4d": 5, "Bi 6p": 4, "Te 5s": 2, "Tl 6p": 1, "the rest": 2}, "shares_of_the_lowest_empty_state_percent": {"Tl 6p": 45, "Bi 6p": 30, "Te 5s": 19, "Te 5p": 3, "the rest": 4}}, "structure": {"cell": {"a": 8.841, "c": 23.801}, "sites": [["Tl", "9d", 0.5, 0, 0.5], ["Bi", "9e", 0.5, 0, 0], ["Zr", "3a", 0, 0, 0], ["Te", "6c", 0, 0, 0.2574], ["Te", "18h", 0.1581, 0.8419, 0.0717]], "relaxed_in": "r²SCAN+rVV10", "starting_structure": "a calculated one from the Alexandria database"}, "ground_state": {"method": "r²SCAN+rVV10", "program": "our DFT code", "energy_above_hull_meV_per_atom": 29, "magnetic_order": "none"}, "notes_on_the_results": {"notes": ["Part of Tl 6p lies far down, among the s bands, which pull its lower mark down to −11.2 eV, and can pull its centre too, which comes out at −4.12 eV, so neither is given as a value.", "Part of Bi 6p lies far down, among the s bands, which pull its lower mark down to −9.2 eV, and can pull its centre too, which comes out at −3.69 eV, so neither is given as a value.", "Part of Zr 4d lies far down, among the s bands, which pull its lower mark down to −6.9 eV, so that isn't given as a value."]}, "run_times": {"this_property": ["Our DFT code, r²SCAN+rVV10 single point with density of states (15 atoms, 4×4×4 k-mesh, 8×8×8 k-mesh for the density of states): 81 s on 16 vCPUs (Intel Xeon)."]}}